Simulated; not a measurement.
{"material": "TaAl₃ on 4H-SiC(0001)", "family": "contacts to silicon carbide", "design": {"semiconductor": "4H-SiC", "face": "(0001)", "contact": "TaAl3"}, "name": "TaAl₃ on 4H-SiC(0001)", "semiconductor": "4H-SiC", "semiconductor_face": "(0001)", "contact": "TaAl3", "contact_structure": "relaxed from COD 4312726", "contact_space_group": "I4/mmm", "spin": "none, so any magnetic order is left out", "terminating_element": null, "segregated_element": null, "method": "Periodic cells of alternating semiconductor and contact, each with two interfaces and its own orientation of the contact, which takes the strain. The learned potential PET-MAD chose each cell's endings and arrangement. Our DFT code then relaxed all but the semiconductor's middle in r²SCAN (PAW, 480 eV). A barrier joins r²SCAN's Fermi level to the bulk's HSE06 band edges through the electrostatic potential in that middle, with spin–orbit coupling in the valence edge. It is the named face's, and the interface energy is the mean of that face's and the opposite one's. The interface energy is against the bulk semiconductor and the strained contact, whose strain energy is the learned potential's, at the chemical potentials given, which are in the middle of any range that is left free, and against the pure element for any added atoms. That with no reservoir has each cell at the potentials that favour it least, of those that the two crystals allow. A relaxation has settled once its forces are under 0.12 eV/Å and the next step promises under 0.03 eV, or once they are under 0.35 eV/Å and two steps have gained under 0.03 eV.", "check_against_measurements": {"summary": "This method failed its comparison with measurements on such contacts. Against 8 published barriers of cleanly laid or reacted contacts on bare 6H-SiC, it was 0.39 eV off (root mean square), and 0.18 eV too high on average. Seven more, on oxygen-covered 3C-SiC, were 0.71 eV too low. Over all 15, the difference between two contacts was 0.51 eV off, which is worse than the 0.41 eV of predicting none, and had the right sign in only 12 of 23 pairs that differ by 0.2 eV or more. Most compounds, and interface energies, are unchecked. The calculated gaps are 0.11 to 0.14 eV under the measured ones in Hara's thesis (Kyoto University). So these values are this method's, and aren't known to be a real contact's.", "properties": {}}, "notes": ["with one cell, the barrier is that of the arrangement found, and another search could give a different one", "on this polar face the barrier is rough, as the potential's slope in the semiconductor's middle is followed in a straight line to the face", "every interface is clean and at 0 K; the search lets the outer 3 to 4 Å of each crystal mix, which for a reactive metal can take up most or all of the contact, as that may be only 11 Å thick", "the search is short and can miss the lowest arrangement, and the barriers have no image lowering or band bending", "the k-mesh is shifted to leave out the zone's centre, so states at a band's very edge aren't sampled; a negative barrier means that the Fermi level lies in the band, and its size is rough", "VASP supplied the band edges' small steps from the k-mesh to the true extrema, and the spin–orbit shift", "the search could add or remove outer atoms, so the element that meets the contact needn't be the one that usually ends this face"], "electron_barrier_eV": 1.4, "hole_barrier_eV": 1.74, "hse06_band_gap_eV": 3.14, "interface_energy_J_per_m2": 1.69, "interface_energy_with_no_reservoir_J_per_m2": 1.94, "values_are": "means over the cells", "cells_without_a_result": 0, "barrier_standard_error_eV": 0.27, "barrier_standard_error_is": "from the 0.27 eV by which such a contact's cells usually scatter", "chemical_potentials_against_the_elements_eV": {"Si": -0.36, "C": -0.36, "Ta": -0.74, "Al": -0.25}, "cells": [{"contact_face": "(001)", "contact_strains_percent": [2.1, -1.8], "area_angstrom2": 73.7, "formula": "C81Al53Si82Ta15", "electron_barrier_eV": 1.4, "hole_barrier_eV": 1.74, "interface_energy_J_per_m2": 1.69, "rough_electron_barrier_at_the_opposite_face_eV": 2.08, "k_mesh": [6, 2, 1], "largest_force_eV_per_angstrom": 0.078, "relaxation_settled": true, "thickest_mixed_layer_angstrom": 0.1, "contact_atoms": 68, "contact_atoms_over_3.6_angstrom_from_the_semiconductors": 46, "structure_from_the_learned_potential": {"lattice_angstrom": [[0.0, 5.327, 0.0], [-13.841, -2.664, 0.0], [0.035, 1.657, 37.787]], "species": ["Ta", "Ta", "Al", "Al", "Al", "Al", "Al", "Ta", "Ta", "Ta", "Al", "Al", "Al", "Al", "Al", "Al", "Al", "Al", "Al", "C", "C", "C", "C", "C", "C", "C", "C", "C", "Si", "Si", "Si", "Si", "Si", "Si", "Si", "Si", "Si", "C", "C", "C", "C", "C", "C", "C", "C", "C", "Si", "Si", "Si", "Si", "Si", "Si", "Si", "Si", "Si", "C", "C", "C", "C", "C", "C", "C", "C", "C", "Si", "Si", "Si", "Si", "Si", "Si", "Si", "Si", "Si", "C", "C", "C", "C", "C", "C", "C", "C", "C", "Si", "Si", "Si", "Si", "Si", "Si", "Si", "Si", "Si", "C", "C", "C", "C", "C", "C", "C", "C", "C", "Si", "Si", "Si", "Si", "Si", "Si", "Si", "Si", "Si", "C", "C", "C", "C", "C", "C", "C", "C", "C", "Si", "Si", "Si", "Si", "Si", "Si", "Si", "Si", "Si", "C", "C", "C", "C", "C", "C", "C", "C", "C", "Si", "Si", "Si", "Si", "Si", "Si", "Si", "Si", "Si", "C", "C", "C", "C", "C", "C", "C", "C", "C", "Si", "Si", "Si", "Si", "Si", "Si", "Si", "Si", "Si", "C", "C", "C", "C", "C", "C", "C", "C", "C", "Si", "Si", "Si", "Si", "Si", "Si", "Si", "Si", "Si", "Al", "Al", "Al", "Al", "Al", "Al", "Al", "Al", "Al", "Si", "Ta", "Al", "Ta", "Al", "Al", "Al", "Ta", "Al", "Ta", "Ta", "Al", "Al", "Al", "Al", "Al", "Al", "Al", "Al", "Al", "Al", "Ta", "Ta", "Ta", "Ta", "Ta", "Al", "Al", "Al", "Al", "Al", "Al", "Al", "Al", "Al", "Al", "Al", "Al", "Al", "Al", "Al"], "cartesian_positions_angstrom": [[-3.221, 1.434, -14.484], [-6.02, 3.935, -14.483], [-5.944, 1.28, -14.436], [-3.301, 4.091, -14.412], [-0.49, 1.372, -14.396], [-8.751, -1.321, -14.398], [-11.537, 1.361, -14.388], [-8.732, 1.346, -14.402], [-0.508, 4.03, -14.393], [-11.54, -1.304, -14.368], [-4.627, 2.647, -12.426], [-7.493, 2.654, -12.382], [-1.746, 2.721, -12.381], [-10.392, 2.666, -12.348], [-12.68, 0.058, -12.345], [-9.744, 0.013, -12.326], [-13.332, 2.715, -12.321], [-2.552, 0.104, -12.316], [-6.639, -0.042, -12.317], [-4.616, 2.654, -10.423], [-3.037, -0.003, -10.398], [-6.192, 0.004, -10.392], [-1.545, 2.661, -10.382], [-7.687, 2.661, -10.38], [-9.275, -0.01, -10.375], [-10.742, 2.654, -10.37], [-13.798, 2.67, -10.368], [-12.334, 0.003, -10.366], [-4.614, -0.887, -9.849], [-3.078, 1.776, -9.787], [-6.154, 1.776, -9.787], [-1.508, 4.434, -9.777], [-7.726, -0.897, -9.774], [-9.22, 1.765, -9.769], [-10.796, -0.901, -9.764], [-0.014, 1.773, -9.763], [-12.279, 1.767, -9.757], [-4.614, -0.888, -7.921], [-3.08, 1.773, -7.887], [-6.149, 1.775, -7.885], [-1.528, 4.438, -7.878], [-7.7, -0.89, -7.876], [-9.222, 1.771, -7.871], [-10.778, -0.893, -7.867], [-0.006, 1.776, -7.865], [-12.294, 1.773, -7.861], [-3.078, 3.553, -7.267], [-6.149, 3.553, -7.266], [-4.614, 0.882, -7.264], [-1.542, 0.887, -7.248], [-7.685, 0.886, -7.248], [-9.233, 3.548, -7.244], [-10.76, 0.883, -7.239], [-13.837, 0.886, -7.239], [-12.31, -1.779, -7.236], [-1.541, 0.888, -5.348], [-12.305, -1.777, -5.34], [-13.841, 0.887, -5.342], [-9.229, -1.777, -5.345], [-10.763, 0.887, -5.342], [-6.15, 3.551, -5.358], [-7.688, 0.887, -5.348], [-3.078, 3.552, -5.359], [-4.613, 0.885, -5.357], [-13.843, -0.889, -4.725], [-10.766, -0.889, -4.724], [-12.303, 1.774, -4.724], [-7.688, -0.889, -4.73], [-9.226, 1.775, -4.726], [-4.614, 4.439, -4.732], [-6.15, 1.775, -4.732], [-1.541, 4.439, -4.729], [-3.078, 1.776, -4.732], [-13.841, -0.888, -2.836], [-10.765, -0.888, -2.836], [-12.303, 1.776, -2.836], [-7.69, -0.888, -2.836], [-9.227, 1.776, -2.836], [-4.614, 4.44, -2.836], [-6.152, 1.776, -2.836], [-1.538, 4.44, -2.836], [-3.076, 1.776, -2.836], [-12.303, 0.0, -2.205], [-9.227, 0.0, -2.205], [-10.765, 2.664, -2.205], [-6.152, 0.0, -2.205], [-7.69, 2.664, -2.205], [-3.076, 0.0, -2.205], [-4.614, 2.664, -2.205], [0.0, 0.0, -2.205], [-1.538, 2.664, -2.205], [-12.303, 0.0, -0.312], [-9.227, 0.0, -0.312], [-10.765, 2.664, -0.312], [-6.152, 0.0, -0.312], [-7.69, 2.664, -0.312], [-3.076, 0.0, -0.312], [-4.614, 2.664, -0.312], [0.0, 0.0, -0.312], [-1.538, 2.664, -0.312], [-13.841, -0.888, 0.312], [-10.765, -0.888, 0.312], [-12.303, 1.776, 0.312], [-7.69, -0.888, 0.312], [-9.227, 1.776, 0.312], [-4.614, 4.44, 0.312], [-6.152, 1.776, 0.312], [-1.538, 4.44, 0.312], [-3.076, 1.776, 0.312], [-13.841, -0.888, 2.199], [-10.765, -0.888, 2.199], [-12.303, 1.776, 2.199], [-7.69, -0.888, 2.199], [-9.227, 1.776, 2.199], [-4.614, 4.44, 2.199], [-6.152, 1.776, 2.199], [-1.538, 4.44, 2.199], [-3.076, 1.776, 2.199], [-1.538, 0.888, 2.83], [-12.303, -1.776, 2.83], [-13.841, 0.888, 2.83], [-9.227, -1.776, 2.83], [-10.765, 0.888, 2.83], [-6.152, 3.552, 2.83], [-7.69, 0.888, 2.83], [-3.076, 3.552, 2.83], [-4.614, 0.888, 2.83], [-1.539, 0.89, 4.729], [-12.303, -1.774, 4.725], [-13.843, 0.889, 4.726], [-9.225, -1.773, 4.726], [-10.766, 0.89, 4.725], [-6.149, 3.551, 4.73], [-7.688, 0.889, 4.73], [-3.076, 3.552, 4.729], [-4.613, 0.888, 4.731], [-13.84, -0.886, 5.347], [-10.764, -0.886, 5.345], [-12.305, 1.778, 5.346], [-7.686, -0.888, 5.35], [-9.227, 1.778, 5.346], [-4.613, 4.439, 5.352], [-6.15, 1.776, 5.355], [-1.539, 4.441, 5.35], [-3.076, 1.777, 5.353], [-10.761, -0.884, 7.233], [-9.227, 1.78, 7.235], [-12.306, 1.778, 7.236], [-13.838, -0.885, 7.238], [-1.543, 4.442, 7.243], [-7.682, -0.887, 7.244], [-4.614, 4.439, 7.248], [-3.078, 1.779, 7.25], [-6.148, 1.777, 7.256], [-9.222, 0.004, 7.861], [-10.768, 2.667, 7.862], [-12.298, 0.002, 7.864], [-13.844, -2.66, 7.864], [-1.534, 2.664, 7.869], [-3.081, 0.002, 7.875], [-7.693, 2.664, 7.874], [-6.146, 0.001, 7.88], [-4.612, 2.668, 7.886], [-9.213, -0.002, 9.751], [-10.784, 2.662, 9.754], [-1.529, 2.66, 9.765], [-0.017, 5.329, 9.764], [-12.287, -0.001, 9.765], [-3.09, -0.006, 9.779], [-7.703, 2.66, 9.778], [-6.138, -0.003, 9.797], [-4.612, 2.668, 9.804], [-12.318, 1.775, 10.398], [-10.743, -0.898, 10.401], [-1.549, 4.435, 10.399], [-7.691, -0.888, 10.403], [-9.254, 1.757, 10.41], [-13.827, -0.892, 10.41], [-3.06, 1.754, 10.429], [-6.16, 1.77, 10.432], [-4.606, 4.44, 10.435], [-4.585, 1.69, 12.805], [-1.846, 1.683, 12.832], [-7.319, 1.67, 12.836], [-12.96, -0.962, 12.856], [-10.045, 1.656, 12.867], [-7.365, -0.977, 12.87], [-10.192, -1.008, 12.874], [-12.816, 1.71, 12.873], [-1.788, 4.35, 12.874], [-4.581, 4.38, 12.915], [-3.236, 3.031, 14.863], [-3.191, 0.369, 14.861], [-5.941, 0.335, 14.885], [-0.444, 3.018, 14.87], [-8.728, 0.346, 14.871], [-5.976, 3.0, 14.87], [-8.718, 3.014, 14.9], [-11.502, 3.013, 14.884], [-11.512, 0.35, 14.914], [-0.436, 0.352, 14.913], [-7.353, 1.67, 17.022], [-4.583, 4.343, 17.011], [-12.891, 1.677, 17.037], [-10.119, -0.98, 17.033], [-1.815, 1.689, 17.018], [-7.35, -0.99, 17.019], [-4.582, 1.679, 17.011], [-12.884, -0.985, 17.038], [-10.124, 1.683, 17.033], [-1.817, 4.351, 17.016], [-11.504, 3.014, 19.154], [-8.741, 0.343, 19.133], [-3.198, 0.359, 19.108], [-0.43, 3.019, 19.136], [-5.968, 3.002, 19.109], [-8.738, 3.007, 19.142], [-5.97, 0.338, 19.119], [-0.43, 0.356, 19.145], [-11.505, 0.35, 19.158], [-3.197, 3.022, 19.118], [-10.118, 1.683, 21.271], [-7.345, -1.016, 21.226], [-1.822, 4.374, 21.231], [-12.891, -0.985, 21.273], [-4.582, 1.677, 21.215], [-10.113, -0.982, 21.27], [-7.35, 1.649, 21.236], [-1.818, 1.71, 21.24], [-12.894, 1.681, 21.271], [-4.582, 4.343, 21.198]]}, "structure_relaxed_in_r2scan": {"lattice_angstrom": [[0.0, 5.327, 0.0], [-13.841, -2.664, 0.0], [0.049, 1.657, 37.885]], "species": ["Ta", "Ta", "Al", "Al", "Al", "Al", "Al", "Ta", "Ta", "Ta", "Al", "Al", "Al", "Al", "Al", "Al", "Al", "Al", "Al", "C", "C", "C", "C", "C", "C", "C", "C", "C", "Si", "Si", "Si", "Si", "Si", "Si", "Si", "Si", "Si", "C", "C", "C", "C", "C", "C", "C", "C", "C", "Si", "Si", "Si", "Si", "Si", "Si", "Si", "Si", "Si", "C", "C", "C", "C", "C", "C", "C", "C", "C", "Si", "Si", "Si", "Si", "Si", "Si", "Si", "Si", "Si", "C", "C", "C", "C", "C", "C", "C", "C", "C", "Si", "Si", "Si", "Si", "Si", "Si", "Si", "Si", "Si", "C", "C", "C", "C", "C", "C", "C", "C", "C", "Si", "Si", "Si", "Si", "Si", "Si", "Si", "Si", "Si", "C", "C", "C", "C", "C", "C", "C", "C", "C", "Si", "Si", "Si", "Si", "Si", "Si", "Si", "Si", "Si", "C", "C", "C", "C", "C", "C", "C", "C", "C", "Si", "Si", "Si", "Si", "Si", "Si", "Si", "Si", "Si", "C", "C", "C", "C", "C", "C", "C", "C", "C", "Si", "Si", "Si", "Si", "Si", "Si", "Si", "Si", "Si", "C", "C", "C", "C", "C", "C", "C", "C", "C", "Si", "Si", "Si", "Si", "Si", "Si", "Si", "Si", "Si", "Al", "Al", "Al", "Al", "Al", "Al", "Al", "Al", "Al", "Si", "Ta", "Al", "Ta", "Al", "Al", "Al", "Ta", "Al", "Ta", "Ta", "Al", "Al", "Al", "Al", "Al", "Al", "Al", "Al", "Al", "Al", "Ta", "Ta", "Ta", "Ta", "Ta", "Al", "Al", "Al", "Al", "Al", "Al", "Al", "Al", "Al", "Al", "Al", "Al", "Al", "Al", "Al"], "cartesian_positions_angstrom": [[-3.229, 1.443, -14.489], [-6.034, 3.934, -14.491], [-5.989, 1.284, -14.434], [-3.287, 4.094, -14.422], [-0.485, 1.365, -14.345], [-8.773, -1.289, -14.352], [-11.557, 1.367, -14.328], [-8.78, 1.38, -14.437], [-0.502, 4.025, -14.422], [-11.548, -1.296, -14.413], [-4.636, 2.645, -12.41], [-7.519, 2.608, -12.37], [-1.717, 2.756, -12.361], [-10.434, 2.74, -12.328], [-12.655, -0.005, -12.324], [-9.704, 0.096, -12.305], [-13.376, 2.653, -12.303], [-2.626, 0.149, -12.301], [-6.496, -0.097, -12.289], [-4.613, 2.653, -10.416], [-3.039, -0.006, -10.384], [-6.179, 0.005, -10.368], [-1.546, 2.659, -10.376], [-7.682, 2.662, -10.381], [-9.268, -0.006, -10.367], [-10.739, 2.659, -10.359], [-13.799, 2.67, -10.36], [-12.33, 0.005, -10.358], [-4.608, -0.893, -9.824], [-3.078, 1.777, -9.779], [-6.15, 1.78, -9.779], [-1.509, 4.433, -9.769], [-7.717, -0.897, -9.77], [-9.216, 1.772, -9.76], [-10.789, -0.894, -9.754], [-0.01, 1.774, -9.757], [-12.28, 1.771, -9.75], [-4.611, -0.886, -7.906], [-3.078, 1.774, -7.88], [-6.148, 1.776, -7.88], [-1.526, 4.439, -7.873], [-7.699, -0.888, -7.875], [-9.22, 1.772, -7.866], [-10.775, -0.891, -7.861], [-0.006, 1.774, -7.863], [-12.293, 1.774, -7.858], [-3.075, 3.553, -7.261], [-6.149, 3.552, -7.261], [-4.613, 0.885, -7.257], [-1.541, 0.887, -7.245], [-7.684, 0.888, -7.246], [-9.231, 3.549, -7.242], [-10.76, 0.886, -7.237], [-13.836, 0.885, -7.239], [-12.309, -1.778, -7.235], [-1.54, 0.887, -5.347], [-12.305, -1.777, -5.341], [-13.84, 0.887, -5.343], [-9.228, -1.776, -5.345], [-10.762, 0.887, -5.342], [-6.15, 3.552, -5.357], [-7.687, 0.887, -5.347], [-3.076, 3.552, -5.357], [-4.613, 0.885, -5.355], [-13.843, -0.889, -4.726], [-10.766, -0.889, -4.725], [-12.303, 1.775, -4.724], [-7.687, -0.888, -4.729], [-9.225, 1.775, -4.726], [-4.613, 4.439, -4.731], [-6.149, 1.776, -4.732], [-1.539, 4.439, -4.729], [-3.077, 1.776, -4.731], [-13.841, -0.888, -2.836], [-10.765, -0.888, -2.836], [-12.303, 1.776, -2.836], [-7.69, -0.888, -2.836], [-9.227, 1.776, -2.836], [-4.614, 4.44, -2.836], [-6.152, 1.776, -2.836], [-1.538, 4.44, -2.836], [-3.076, 1.776, -2.836], [-12.303, 0.0, -2.205], [-9.227, 0.0, -2.205], [-10.765, 2.664, -2.205], [-6.152, 0.0, -2.205], [-7.69, 2.664, -2.205], [-3.076, 0.0, -2.205], [-4.614, 2.664, -2.205], [0.0, 0.0, -2.205], [-1.538, 2.664, -2.205], [-12.303, 0.0, -0.312], [-9.227, 0.0, -0.312], [-10.765, 2.664, -0.312], [-6.152, 0.0, -0.312], [-7.69, 2.664, -0.312], [-3.076, 0.0, -0.312], [-4.614, 2.664, -0.312], [0.0, 0.0, -0.312], [-1.538, 2.664, -0.312], [-13.841, -0.888, 0.312], [-10.765, -0.888, 0.312], [-12.303, 1.776, 0.312], [-7.69, -0.888, 0.312], [-9.227, 1.776, 0.312], [-4.614, 4.44, 0.312], [-6.152, 1.776, 0.312], [-1.538, 4.44, 0.312], [-3.076, 1.776, 0.312], [-13.841, -0.888, 2.199], [-10.765, -0.888, 2.199], [-12.303, 1.776, 2.199], [-7.69, -0.888, 2.199], [-9.227, 1.776, 2.199], [-4.614, 4.44, 2.199], [-6.152, 1.776, 2.199], [-1.538, 4.44, 2.199], [-3.076, 1.776, 2.199], [-1.538, 0.888, 2.83], [-12.303, -1.776, 2.83], [-13.841, 0.888, 2.83], [-9.227, -1.776, 2.83], [-10.765, 0.888, 2.83], [-6.152, 3.552, 2.83], [-7.69, 0.888, 2.83], [-3.076, 3.552, 2.83], [-4.614, 0.888, 2.83], [-1.54, 0.888, 4.729], [-12.302, -1.774, 4.721], [-13.844, 0.888, 4.722], [-9.224, -1.775, 4.723], [-10.766, 0.889, 4.72], [-6.149, 3.548, 4.728], [-7.687, 0.887, 4.729], [-3.078, 3.549, 4.728], [-4.613, 0.885, 4.733], [-13.84, -0.887, 5.342], [-10.763, -0.887, 5.337], [-12.306, 1.776, 5.337], [-7.685, -0.89, 5.346], [-9.228, 1.776, 5.341], [-4.614, 4.435, 5.352], [-6.15, 1.774, 5.354], [-1.541, 4.438, 5.346], [-3.077, 1.775, 5.355], [-10.758, -0.889, 7.221], [-9.232, 1.774, 7.227], [-12.31, 1.774, 7.221], [-13.836, -0.888, 7.23], [-1.544, 4.437, 7.238], [-7.681, -0.893, 7.238], [-4.613, 4.431, 7.249], [-3.076, 1.774, 7.257], [-6.15, 1.772, 7.256], [-9.22, -0.003, 7.852], [-10.776, 2.663, 7.846], [-12.29, -0.001, 7.85], [-13.847, -2.665, 7.853], [-1.528, 2.66, 7.868], [-3.08, -0.006, 7.876], [-7.7, 2.657, 7.867], [-6.145, -0.007, 7.877], [-4.613, 2.66, 7.891], [-9.205, -0.009, 9.738], [-10.794, 2.659, 9.732], [-1.512, 2.654, 9.772], [-0.018, 5.324, 9.747], [-12.27, -0.002, 9.745], [-3.086, -0.014, 9.775], [-7.717, 2.649, 9.77], [-6.136, -0.015, 9.787], [-4.614, 2.656, 9.827], [-12.327, 1.773, 10.381], [-10.73, -0.905, 10.381], [-1.546, 4.434, 10.4], [-7.684, -0.899, 10.403], [-9.279, 1.751, 10.391], [-13.792, -0.898, 10.395], [-3.042, 1.744, 10.436], [-6.186, 1.756, 10.431], [-4.606, 4.437, 10.435], [-4.574, 1.705, 12.858], [-1.909, 1.712, 12.85], [-7.249, 1.666, 12.856], [-13.035, -0.98, 12.84], [-9.971, 1.69, 12.836], [-7.398, -0.982, 12.87], [-10.251, -0.976, 12.853], [-12.775, 1.693, 12.859], [-1.775, 4.376, 12.879], [-4.581, 4.39, 12.916], [-3.235, 3.042, 14.924], [-3.193, 0.393, 14.915], [-5.942, 0.337, 14.921], [-0.452, 3.024, 14.899], [-8.729, 0.353, 14.887], [-5.97, 2.989, 14.939], [-8.714, 3.018, 14.923], [-11.5, 3.02, 14.89], [-11.515, 0.356, 14.922], [-0.44, 0.362, 14.931], [-7.352, 1.684, 17.079], [-4.585, 4.352, 17.076], [-12.885, 1.688, 17.066], [-10.125, -0.972, 17.064], [-1.818, 1.696, 17.078], [-7.359, -0.977, 17.066], [-4.584, 1.69, 17.081], [-12.893, -0.975, 17.068], [-10.119, 1.691, 17.065], [-1.813, 4.354, 17.068], [-11.505, 3.021, 19.192], [-8.744, 0.351, 19.181], [-3.196, 0.355, 19.17], [-0.426, 3.028, 19.187], [-5.974, 3.019, 19.172], [-8.742, 3.015, 19.211], [-5.972, 0.355, 19.209], [-0.428, 0.364, 19.212], [-11.506, 0.358, 19.209], [-3.198, 3.019, 19.212], [-10.114, 1.704, 21.34], [-7.362, -0.997, 21.313], [-1.81, 4.374, 21.319], [-12.897, -0.984, 21.341], [-4.584, 1.684, 21.321], [-10.129, -0.962, 21.338], [-7.352, 1.657, 21.325], [-1.82, 1.72, 21.328], [-12.882, 1.68, 21.34], [-4.583, 4.349, 21.3]]}}], "notes_on_the_results": {"notes": ["the search could add or remove atoms at the chemical potentials given, as if from a reservoir, and the interface energy includes what that gained; had the two crystals been their only source, with pure elements left over, the same cells would give 1.94 J/m², or less if those elements reacted in turn"]}, "run_times": ["structure search with the learned potential PET-MAD, 2 runs (130 to 231 atoms): 790 to 902 s each on 16 vCPUs (AMD EPYC).", "r²SCAN relaxation in our DFT code (231 atoms): 379 s on 16 vCPUs (AMD EPYC).", "r²SCAN single point in our DFT code (231 atoms): 731 s on 16 vCPUs (AMD EPYC)."]}